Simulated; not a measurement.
{"formula": "AgAuBr2", "space_group": "C2/m", "property": "relaxed structure and formation energy", "method": {"name": "r²SCAN+rVV10", "program": "our DFT code", "known_error": "On layered crystals in our tests, it missed measured formation enthalpies by 0.08 eV per atom and volumes by 1.9% on average. Its competing phases and elements may have used any of our builds. Put on one zero, their energies agreed within 0.13 meV per atom in nine of ten, but about one magnetic run in fifty ended in another state."}, "notes": ["A learned potential took the relaxation's first steps, and DFT finished it. No distortion of lower symmetry was looked for, except any that an order of spins or orbitals brings, so the crystal may be unstable against one.", "The values with spin–orbit coupling rest on a further run, with no atom moved. All the others leave it out. In our tests on six compounds, our DFT code and VASP differed by 0.01 eV per atom on average in the coupling's effect on the formation energy.", "The hull is built from a list of measured and predicted phases of these elements, in the same method. Most of those were relaxed by a learned potential and then loosely by DFT, which in a few left the potential's cell as it was.", "In our tests the cohesive energies of 22 transition metals missed by 0.4 eV per atom on average, and a compound carries its elements' errors in proportion.", "The formation energy is relative to fcc Ag, fcc Au and solid Br₂.", "Our list of phases has no other structure of this formula, so none was compared.", "r²SCAN+rVV10 puts Cu's and Ag's filled d levels too high, so such a compound's gap is typically 1 to 2 eV too narrow, and can close.", "With spin–orbit coupling a gap in r²SCAN+rVV10 is usually too narrow, so it needn't be nearer the real one than the gap without."], "structure": {"cell": {"a": 12.477, "b": 3.875, "c": 4.48, "beta": 94.15}, "sites": [["Ag", "2a", 0, 0, 0], ["Au", "2d", 0, 0.5, 0.5], ["Br", "4i", 0.3434, 0, 0.7906]], "relaxed_in": "r²SCAN+rVV10", "before_relaxation": {"source": "a calculated one from the Alexandria database", "space_group": "C2/m", "cell": {"a": 13.744, "b": 3.977, "c": 4.702, "beta": 92.19}, "sites": [["Ag", "2a", 0, 0, 0], ["Au", "2d", 0, 0.5, 0.5], ["Br", "4i", 0.3602, 0, 0.8072]]}}, "values": {"formation_energy_eV_per_atom": -0.232, "energy_above_hull_meV_per_atom": 60, "cohesive_energy_eV_per_atom": 2.72, "band_gap_eV": 2.09, "gap_is_direct": false, "least_direct_gap_eV": 2.32, "density_g_per_cm3": 7.14, "volume_Å3_per_atom": 27.01, "magnetic_order": "none", "formation_energy_with_spin_orbit_eV_per_atom": -0.217, "band_gap_with_spin_orbit_eV": 1.97, "least_direct_gap_with_spin_orbit_eV": 2.18, "dimensions_of_bonding": 2, "is_polar": false, "nearest_neighbours_Å": {"Au–Br": 2.43, "Ag–Br": 2.86}, "neighbours": {"Ag": "4 Br at 2.86 Å and 4 Au at 2.96 Å", "Au": "2 Br at 2.43 Å (180° apart) and 4 Ag at 2.96 Å", "Br": "1 Au at 2.43 Å and 2 Ag at 2.86 Å"}, "shortest_distances_of_other_pairs_Å": {"Ag–Ag": 3.87, "Au–Au": 3.87}, "lowest_mixture_of_other_formulas": [{"formula": "AgAuBr4", "space_group": "C2/c", "share_of_atoms": 0.5, "formation_energy_eV_per_atom": -0.293, "structure_is_by_analogy": true}, {"formula": "AgBr", "space_group": "Fm-3m", "share_of_atoms": 0.333, "formation_energy_eV_per_atom": -0.436, "structure_is_from": "the Materials Project"}, {"formula": "Au", "share_of_atoms": 0.167}], "energy_above_that_mixture_meV_per_atom": 60}, "notes_on_the_results": {"notes": ["Through its 4 Br, Ag shares edges with 2 Ag. That count leaves out Au.", "The strongest bonds, judged by their lengths, form layers, and the shortest contact between those is Br–Br at 3.65 Å.", "No moments survive from a start with parallel spins.", "The band gap is indirect, from the zone-boundary point k = (1, 0, 0) to Γ. The least direct gap lies at a point near k = (0.15, 0.46, −0.46). Here k is in the reciprocal axes of the conventional cell."]}, "run_times": {"relaxation_and_ground_state": ["The learned potential PET-MAD, first guess at the structure, which DFT may not use (4 atoms): 12 s on 4 vCPUs (AMD EPYC).", "Our DFT code, r²SCAN+rVV10 single point, 2 runs (4 atoms): 7 s (60 k-points) and 21 s (72 k-points, spin-polarised) on 4 vCPUs (Intel Xeon).", "Our DFT code, r²SCAN+rVV10 relaxation, 2 runs (4 atoms): 13 s (72 k-points, 8 steps) and 17 s (100 k-points, 5 steps) on 4 vCPUs (Intel Xeon).", "Our DFT code, r²SCAN+rVV10 relaxation (4 atoms, 405 k-points, 2 steps): 6 s on 16 vCPUs (Intel Xeon).", "Our DFT code, r²SCAN+rVV10 single point with band energies, 5 runs (4 atoms, 100 k-points): from 8 s (bands at 17 k-points) to 12 s (bands at 170 k-points) on 4 vCPUs (Intel Xeon), summing to 51 s.", "Our DFT code, r²SCAN+rVV10+SOC single point with band energies (4 atoms, 60 k-points, bands at 11 k-points): 10 s on 4 vCPUs (Intel Xeon).", "Our DFT code, r²SCAN+rVV10+SOC single point with band energies (4 atoms, 60 k-points, with a search for the band edges over many further k-points): 6 s on 16 vCPUs (Intel Xeon).", "Together these used 12 vCPU-minutes."]}}